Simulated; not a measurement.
{"formula": "LiI", "space_group": "Fm-3m", "property": "the optical frequencies, with the atoms that move in each", "method": {"name": "lattice dynamics at Γ, starting from the crystal as relaxed in revPBE+D3", "program": "our DFT code", "run_in": "revPBE+D3", "as_run": ["Our DFT code calculated the vibrations at Γ by perturbation theory in revPBE+D3, for the relaxed crystal."], "in_general": "The harmonic frequencies at the zone centre of the primitive cell are calculated in the ground state's own method and magnetic order, for a metal or an insulator. They leave out the longitudinal shift, anharmonicity and the rest of the zone, so they can't show that a crystal is stable. Against 15 or more crystals' measurements, r²SCAN's and HSE06's highest frequency was typically 2 or 3% off, more if soft. Our DFT code gives the force constants, or VASP the forces on displaced atoms, from which our own scripts take them. The scripts impose the crystal's symmetry and the acoustic sum rule, and find the modes."}, "notes": ["Our DFT code calculated the vibrations at Γ by perturbation theory in revPBE+D3, for the relaxed crystal."], "values": {"lowest_optical_vibration_at_Γ_in_cm⁻¹": 188, "highest_vibration_at_Γ_without_the_longitudinal_shift_in_cm⁻¹": 188}, "structure": {"cell": {"a": 5.81}, "sites": [["Li", "4a", 0, 0, 0], ["I", "4b", 0.5, 0.5, 0.5]], "relaxed_in": "revPBE+D3", "starting_structure": "a measured one from the Crystallography Open Database"}, "notes_on_the_results": {"notes": ["Optical vibrations at Γ in cm⁻¹: 188 (×3). Its kinetic energy is 95% Li. In a polar crystal these are the transverse frequencies.", "Each element's frequency in cm⁻¹, if one of its atoms moved in every primitive cell, all in step, with the other atoms held, as a root mean square over sites and directions: Li 183 and I 43. The root mean square of all the frequencies at Γ, with the three acoustic ones as zero, is 133 cm⁻¹."]}, "run_times": {"this_calculation": ["Our DFT code, revPBE+D3 DFPT Γ-point phonons with their ground state (2 atoms, 6×6×6 k-mesh): 2 s on 4 vCPUs (Intel Xeon)."]}}